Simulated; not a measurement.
{"formula": "CoVSe4", "space_group": "Cm", "property": "Bader charges", "method": {"name": "r²SCAN+rVV10, with Bader's analysis of the density", "program": "our DFT code", "known_error": "In our tests on over 100 crystals, our DFT code's and VASP's mean charges of an element differed by 0.01 e in the median, and by about 0.3 e at most, in perchlorates, where our DFT code's match a calculation with all the electrons."}, "notes": ["Sites are numbered by element in the order of the structure's list, and are given only where an element's atoms differ by 0.05 e or more.", "A Bader charge is not an oxidation state: in a salt it's usually smaller, and in an alloy it also counts how the atoms share the space.", "Our own script averages the atoms' charges, and gives any maximum of the density on a bond between two like atoms of a non-metal or metalloid to those atoms.", "Electrons between the atoms, as in an electride, count as an atom's unless the density has a maximum there."], "values": {"mean_charges_e": {"Co": 0.49, "V": 1.4, "Se": -0.47}, "charges_of_unlike_sites_e": {"Se1": -0.48, "Se2": -0.36, "Se3": -0.47, "Se4": -0.58}, "mean_basin_volumes_Å3": {"Co": 10.1, "V": 9.2, "Se": 24.1}}, "structure": {"cell": {"a": 12.824, "b": 3.383, "c": 5.762, "beta": 112.27}, "sites": [["Co", "2a", 0, 0, 0], ["V", "2a", 0.4926, 0, 0.5835], ["Se", "2a", 0.1015, 0, 0.4436], ["Se", "2a", 0.3958, 0, 0.1014], ["Se", "2a", 0.6316, 0, 0.9804], ["Se", "2a", 0.8581, 0, 0.5891]], "relaxed_in": "r²SCAN+rVV10", "starting_structure": "a calculated one from the Alexandria database"}, "ground_state": {"method": "r²SCAN+rVV10", "program": "our DFT code", "energy_above_hull_meV_per_atom": 31, "magnetic_order": "none"}, "notes_on_the_results": {"notes": ["The remaining notes are on the crystal's structure and ground state.", "The crystal's relaxation began in space group P1 with 6 atoms in the primitive cell, and ended within 0.03 Å of the higher symmetry of space group Cm."]}, "run_times": {"this_property": ["Our DFT code, r²SCAN+rVV10 single point with Bader charges (6 atoms, 840 k-points): 38 s on 16 vCPUs (AMD EPYC)."]}}